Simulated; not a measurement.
{"step": "SiH2OC(CH3)(CHC(CH3)(O))* → SiHOC(CH3)(CHC(CH3)(O))* + H*", "face": "NiSi(010)", "about": "Part of a network of reactions for the thermal atomic layer deposition of NiSi on itself. The slab was cut from the crystal at rev-vdW-DF2's lattice (a = 5.156, b = 3.364, c = 5.600 Å), and is 6.7 Å thick, with its lowest 40% of atoms held and Ni and Si outermost. In rev-vdW-DF2 its surface energy is 16% above that of the lowest face that was tried, (111), at chemical potentials midway between those of the film's equilibria with its two neighbouring solids. In rev-vdW-DF2's tests of this slab with Cl, CO and an adatom, a finer k-mesh than the energies' moved an energy of adsorption by up to 0.01 eV (0.9%), a wider cell (where the site was the same) by 0.05 eV (3.9%), and more held layers by 0.03 eV (2.3%), where the percentages are of those energies' mean size. Large adsorbates in the wide cell also shift the top atoms sideways, by up to 0.5 Å, which those tests don't cover. ", "method": "Plane-wave PAW DFT in our DFT code. rev-vdW-DF2 made the structures and vibrations, from starts that learned potentials proposed, and r²SCAN+rVV10, optB88-vdW and RPBE are single points on those structures. optB88-vdW is close kin to rev-vdW-DF2, so their agreement shows little, and RPBE has no dispersion, so it binds large fragments too weakly. A star marks what is adsorbed. Each fragment is alone in its cell on a clean face, where a film that grows is crowded and rough. Energies are electronic, with no zero-point energy unless they say so. The slab is Ni40Si40, with its lowest 32 atoms held, in a cell of 1.16 nm² by 22.5 Å, with a dipole correction. Its k-mesh is 2×2 shifted for structures and 3×3 shifted for energies, which are extrapolated from a Gaussian smearing of 0.2 eV. Each energy had a search for lower electronic states. rev-vdW-DF2's also tested for a magnet, and the other methods have spin only where it found one. Wavenumbers are with the slab held still, so by the reduced mass the stretch of a bond to one of its atoms is too low, by up to about half where that atom is much the lighter. Reactants and products are each at their lowest found, and apart, from runs that aren't among those timed here. Atoms count as bonded within 1.22 times the sum of their covalent radii plus 0.1 Å, and hollows of different stacking aren't told apart.", "search": "The learned potential PET-MAD began 18 scans and 40 guesses with the bonds half made, and refined the lowest, which it also tried at 24 other places. Another learned potential climbed from 32 copies of the lowest tops. DFT tried 2 of the lowest paths, and a lower one may exist. Moves between sites and conformers are taken to be faster than the step. One calculator jumped between all these structures, which is the likely cause of any warning on its trajectory's energy.", "known_errors": ["Against 15 barriers of small molecules on Ru, Rh, Ir and NiAl, derived from measurements (three are those of functionals that match molecular beams, one of them RPBE), the mean absolute error was 0.41 eV (46% of the mean size) in rev-vdW-DF2, 0.50 (55%) in r²SCAN+rVV10, 0.35 (39%) in optB88-vdW and 0.16 (18%) in RPBE. On average rev-vdW-DF2 put the 7 from the gas 0.56 eV (77%) too low, the 5 splittings on the surface 0.29 eV (31%) too low and the 3 recombinations 0.28 eV (22%) too high. In rev-vdW-DF2, 29 differences between them of over 0.2 eV (0.87 on average) were 58% off, and 86% had the right sign. So rev-vdW-DF2 missed our pass mark (0.2 eV and 25%, with differences under 50% off and 85% right in sign). RPBE met it. Trends between faces are barely tested. No measured case had a halogen, a precursor or a large ligand, or was on Mo or a silicide.", "A random 162 steps were searched again on PET-MAD alone, about three times as hard and from another seed. In rev-vdW-DF2 its top was over 0.1 eV lower (about 14% of a typical barrier) in 24, and that much higher in 11. Only 10 of the lower ones were converged saddles that lead to the products, and those were at most 0.5 eV lower.", "As a test of the program alone, VASP made r²SCAN+rVV10 single points on the same structures for 1099 steps of smaller fragments without spin. Its barriers differed from our DFT code's by a mean 0.004 eV (0.6% of their mean size), and by at most 0.03."], "outcome": "The top is a saddle that was converged on DFT's forces, with a negative curvature along its mode. DFT relaxations from its two sides gave the structures before and after it. Those could stop at 0.05 eV/Å, so either may be a shelf and no true minimum.", "top_above_the_reactants_eV": {"rev-vdW-DF2": 0.11, "r²SCAN+rVV10": 0.12, "optB88-vdW": 0.12, "RPBE": 0.14, "range": "0.03 eV, 24% of their mean size (0.01 eV without RPBE)"}, "reaction_energy_eV": {"rev-vdW-DF2": 0.05, "r²SCAN+rVV10": 0.03, "optB88-vdW": -0.1, "RPBE": -0.14, "range": "0.19 eV, of values near zero (0.15 eV without RPBE)", "signs": "differ"}, "rates": {"about": "By transition-state theory, at kT/h over the highest in free energy of the top and the two sides, with no tunnelling, diffusion or count of equivalent paths. Where two fragments meet, a constant is per site, and is to be multiplied by both coverages. The adsorbate's atoms vibrate harmonically on a rigid slab, with imaginary modes and those under 50 cm⁻¹ raised to that, which understates the entropy of what is loosely bound.", "°C": [200, 300, 400], "forward": {"rev-vdW-DF2_zero_point_change_to_the_top_eV": -0.06, "rev-vdW-DF2_prefactor_over_the_top_at_300_°C_per_s": "1.1e+13", "log10_rate_constant_per_s": {"rev-vdW-DF2": [12.5, 12.6, 12.8], "r²SCAN+rVV10": [12.3, 12.5, 12.6], "optB88-vdW": [12.3, 12.5, 12.6], "RPBE": [12.2, 12.4, 12.6], "range": [0.3, 0.2, 0.2], "range_without_RPBE": [0.2, 0.1, 0.2]}}, "backward": {"rev-vdW-DF2_zero_point_change_to_the_top_eV": -0.04, "rev-vdW-DF2_prefactor_over_the_top_at_300_°C_per_s": "1.7e+12", "log10_rate_constant_per_s": {"rev-vdW-DF2": [12.0, 12.1, 12.1], "r²SCAN+rVV10": [11.6, 11.8, 11.8], "optB88-vdW": [10.3, 10.7, 10.9], "RPBE": [9.8, 10.2, 10.5], "range": [2.2, 1.9, 1.6], "range_without_RPBE": [1.7, 1.4, 1.2]}}}, "in_rev-vdW-DF2": {"apart": {"SiH2OC(CH3)(CHC(CH3)(O))*": "C to 1 Ni and 1 Si; O to 1 Si (×2); C to 1 Ni; C to 1 Si; Si to 2 Ni and 1 Si; H to 1 Ni", "SiHOC(CH3)(CHC(CH3)(O))*": "C to 1 Si; O to 1 Si (×2); Si to 2 Ni and 1 Si", "H*": "H to 1 Si"}, "along_the_path": {"before": {"eV_against_the_top_on_the_structures_mesh": -0.11, "parting_Si15–H16_Å": 1.72, "bonded": "C to 1 Ni and 1 Si; O to 1 Si (×2); C to 1 Ni; C to 1 Si; Si to 2 Ni and 1 Si; H to 1 Ni"}, "top": {"eV_against_the_top_on_the_structures_mesh": 0.0, "parting_Si15–H16_Å": 2.34, "bonded": "C to 1 Ni and 1 Si; O to 1 Si (×2); C to 1 Ni; C to 1 Si; Si to 2 Ni and 1 Si; H to 1 Ni"}, "after": {"eV_against_the_top_on_the_structures_mesh": -0.18, "parting_Si15–H16_Å": 3.08, "bonded": "C to 1 Ni and 1 Si; O to 1 Si (×2); C to 1 Ni; C to 1 Si; Si to 2 Ni and 1 Si; H to 2 Ni"}}, "at_the_top": {"bonds_to_the_slab_Å": {"C5–Ni(s)": [2.12], "C5–Si(s)": [2.35], "O6–Si(s)": [1.71], "C7–Ni(s)": [2.14], "C9–Si(s)": [1.99], "O14–Si(s)": [1.83], "Si15–Ni(s)": [2.25, 2.64], "Si15–Si(s)": [2.39], "H16–Ni(s)": [1.5]}, "own_bonds_Å": {"C1–C5": 1.5, "C5–O6": 1.42, "C5–C7": 1.4, "C7–C9": 1.51, "C9–C10": 1.53, "C9–O14": 1.54, "O14–Si15": 1.91, "Si15–H17": 1.5}, "bader_charge_e": -1.81, "bader_charges_e": {"C1": 0.04, "C5": 0.36, "O6": -1.3, "C7": -0.1, "C9": -0.21, "C10": 0.02, "O14": -1.36, "Si15": 1.36}, "work_function_eV": {"clean": 5.01, "with_it": 4.27}, "d_band_centre_of_the_bonded_atoms_when_clean_eV": -1.77, "largest_move_of_a_slab_atom_Å": 0.24, "wavenumbers_cm-1": "435i 118 147 168 183 208 234 241 251 273 289 297 316 366 386 394 426 487 500 558 569 613 637 663 739 804 844 912 986 998 1007 1065 1110 1138 1237 1350 1351 1405 1411 1427 1431 1459 1865 2111 2907 2938 2961 3010 3025 3027 3029", "structure_Å": "C1 0.00 0.00 2.88; H2 -0.85 0.68 3.06; H3 0.50 -0.21 3.84; H4 -0.38 -0.95 2.48; C5 1.00 0.61 1.94; O6 2.07 -0.25 1.60; C7 1.18 2.00 1.80; H8 0.48 2.63 2.36; C9 2.57 2.59 1.68; C10 3.27 2.37 3.02; H11 3.40 1.29 3.16; H12 4.26 2.84 3.06; H13 2.66 2.77 3.84; O14 2.41 4.11 1.49; Si15 4.04 5.11 1.40; H16 5.29 3.13 1.40; H17 4.27 5.28 2.87; Si(s) 1.59 -0.55 -0.02; Ni(s) 0.10 1.23 0.13; Si(s) 3.62 2.11 0.06; Si(s) 1.53 4.58 -0.05; Si(s) 3.67 7.08 0.10; Ni(s) 5.22 3.77 0.04; Ni(s) 5.87 6.24 -0.13"}}, "run_times": ["a search for a fragment's poses with the learned potential PET-MAD (97 atoms): 626 s on 16 vCPUs (AMD EPYC).", "a search for a step's saddles with the learned potential PET-MAD (97 atoms): 1,178 s on 16 vCPUs (AMD EPYC).", "rev-vdW-DF2 search for a saddle and its ends in our DFT code, with the learned potential PET-MAD choosing the steps (97 atoms): 465 s on 16 vCPUs (AMD EPYC).", "rev-vdW-DF2 relaxation of a slab in our DFT code (80 atoms): 40 s on 16 vCPUs (Intel Xeon).", "rev-vdW-DF2 single point on a slab in our DFT code, with a search for lower electronic states, 3 runs (80 to 97 atoms): 25 to 519 s each on 16 vCPUs (AMD EPYC, Intel Xeon).", "r²SCAN+rVV10 single point on a slab in our DFT code, with a search for lower electronic states, 2 runs (80 to 97 atoms): 243 to 263 s each on 16 vCPUs (Intel Xeon).", "optB88-vdW single point on a slab in our DFT code, with a search for lower electronic states, 2 runs (80 to 97 atoms): 48 to 88 s each on 16 vCPUs (AMD EPYC, Intel Xeon).", "RPBE single point on a slab in our DFT code, with a search for lower electronic states, 2 runs (80 to 97 atoms): 28 to 67 s each on 16 vCPUs (AMD EPYC, Intel Xeon).", "searches for saddles and their ends with a learned potential, and not DFT (97 atoms): 38 s on one shared H100.", "rev-vdW-DF2 force constants of an adsorbate by finite differences in our DFT code, 3 runs (97 atoms): 440 to 695 s each on 16 vCPUs (AMD EPYC)."]}